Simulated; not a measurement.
{"formula": "Cs2Ac2ZrSe6", "space_group": "C2/m", "property": "point defect", "of": {"defect": "Ac on Cs's site"}, "method": {"name": "r²SCAN+rVV10 supercell at one k-point, searched from several starting structures in PBEsol, corrected for its size, and set against HSE06's band edges", "program": "VASP 6.6.1, with our DFT code for the band edges and the permittivity, and pydefect 0.10.1 for the correction", "known_error": "This sort of defect wasn't checked systematically, but donors' levels deeper than 0.1 eV were 0.4 eV from measured ones on average, and anion vacancies' 0.6 eV; formation energies were 0.5 eV off for Schottky and Frenkel pairs, nearly all in halides, and a like calculation of neutral oxygen vacancies was 0.8 eV off."}, "notes": ["Charges from +2 to 0 were calculated, in a supercell of 55 atoms whose images lie 12.9 Å apart. There, at one mean-value k-point, away from Γ, VASP relaxed ten defect structures with PBEsol, and then, with r²SCAN+rVV10, the best at each charge that the defect held. A relaxation stops, often at its first step in the second functional, once it is predicted to gain under 4 meV more in the first or 8 meV in the second, and that gain is counted. One that runs out of steps may have up to 50 meV left. The size correction (after Kumagai and Oba) uses a static permittivity of 6.8 to 16.9 by axis.", "The remaining notes are on the crystal's structure and ground state.", "The gap in r²SCAN+rVV10 is typically 20 to 30% too narrow, by our tests.", "With spin–orbit coupling a gap in r²SCAN+rVV10 is usually too narrow, so it needn't be nearer the real one than the gap without."], "caution": "Some of these results are doubtful; see the notes after them.", "values": {"host_band_gap_eV": 2.68, "stable_charges": [2, 1, 0], "further_charges_may_be_stable": true, "transition_levels": [{"charges": "+2/+1", "above_valence_band_eV": 2.09, "below_conduction_band_eV": 0.59, "kind": "electron localised at the defect"}, {"charges": "+1/0", "above_valence_band_eV": null, "below_conduction_band_eV": null}], "formation_energy_with_fermi_level_at_valence_band_top_eV": {"+2": -2.15, "+1": -0.06, "0": null}, "formation_energy_with_fermi_level_in_mid_gap_eV": 0.54, "growth_for_these_energies": {"favours_the_defect": "most", "chemical_potentials_from_elements_at_0_K_eV": {"Ac": -3.44, "Cs": -1.57}, "in_equilibrium_with": ["the phases into which the crystal would decompose, in its place", "solid CsAcSe₂ from Alexandria", "solid Ac₂ZrSe₅ (structure by analogy)", "solid Cs₂ZrSe₃ from the Materials Project", "solid CsZr₂Se₄ from our own calculations"]}, "opposite_growth": {"chemical_potentials_from_elements_at_0_K_eV": {"Ac": -5.29, "Cs": -2.18}, "in_equilibrium_with": ["the phases into which the crystal would decompose, in its place", "solid CsAcSe₂ from Alexandria", "solid Ac₂ZrSe₅ (structure by analogy)", "solid Cs₂ZrSe₃ from the Materials Project", "solid AcSe₂ (structure by analogy)"], "adds_to_formation_energy_eV": 1.23}, "unpaired_electrons": {"+2": 0, "+1": 1}, "capture_of_a_carrier": {"charge_before": 1, "captures": "hole", "zero_phonon_line_eV": 2.09, "relaxation_energy_eV": 0.45, "mean_phonon_energy_meV": 18, "huang_rhys_factor": 24.4, "classical_barrier_to_nonradiative_capture_eV": 1.51, "emission_peak_if_radiative_eV": 1.64, "emission_width_at_300_K_eV": 0.37}}, "structure": {"cell": {"a": 7.598, "b": 12.943, "c": 8.81, "beta": 107.26}, "sites": [["Cs", "4g", 0, 0.174, 0], ["Ac", "4h", 0, 0.334, 0.5], ["Zr", "2c", 0, 0, 0.5], ["Se", "4i", 0.2288, 0, 0.3124], ["Se", "8j", 0.2149, 0.149, 0.6884]], "relaxed_in": "r²SCAN+rVV10", "starting_structure": "a calculated one from the Alexandria database"}, "ground_state": {"method": "r²SCAN+rVV10", "program": "our DFT code", "energy_above_hull_meV_per_atom": 68, "magnetic_order": "none"}, "notes_on_the_results": {"notes": ["Aligned by the mean electrostatic potential, HSE06's valence-band top lies 0.27 eV below r²SCAN+rVV10's, and its conduction-band bottom 0.23 eV above r²SCAN+rVV10's, whose gap is 2.18 eV with the supercell's settings. These values leave out spin–orbit coupling, which narrows the ground state's gap by 0.14 eV. Unless it is said below, a deep level stays put while those edges move, so its depth changes by that edge's shift.", "At the level (+2/+1) the electron is localised on a single Zr (one with 6 Se neighbours). Its energy is taken from the orbital that it fills, in the distorted cell with that orbital empty, since r²SCAN would spread it out, and moves with the conduction-band bottom from r²SCAN to HSE06. The level (+1/0) isn't given: a further electron may well be held like the one before it, but this method can't show how deeply. It isn't known whether the defect can turn negative.", "At a charge of +2, it has 6 Se at 3.09 to 3.39 Å, where Cs had 6 Se at 3.58 to 3.73 Å and 2 Cs at 4.28 Å (of which 2 Cs are now 4.75 Å away), and lies 0.3 Å off the site, and 2 Se atoms have moved 0.8 Å towards the defect's site. At a charge of +1 the defect has the localised electron. 73% of its orbital is on one Zr. The Zr's 6 bonds to Se, of 2.68 to 2.84 Å, lengthen by between 0.00 and 0.10 Å.", "These energies put the crystal 68 meV per atom above its competing phases of other formulas, so it is taken as level with them, which narrows the chemical potentials' range or fixes them.", "At a charge of +1 the defect can capture a hole from the valence-band top, which frees 2.09 eV. The atoms then move, by 4.5 amu^½ Å in mass-weighted distance, and give 0.45 eV to phonons, so the emission peaks at 1.64 eV. Of that relaxation, 0.20 eV is the correction for the cell's size, mostly for the ions' polarisation beyond it. The motion and its forces are only those within the cell. By the forces that set off that motion, the phonons' mean energy is 18 meV, and so the Huang–Rhys factor is 24. That makes the band 0.21 eV wide at half its height in the cold, and 0.37 eV at 300 K. The two states' parabolas cross 1.5 eV up, which is the classical barrier to capture without light. Any error in HSE06's gap passes into these energies. Stiff modes rule the phonons' mean energy, so the Huang–Rhys factor is a lower bound. The hole is taken from its band's edge, though by this method it first traps itself in this crystal, by 0.20 eV, which would lower the zero-phonon line by as much. In our tests in GaN, this method's emission peaks were 0.15 to 0.9 eV too low.", "These further numbers aren't settled. By r²SCAN+rVV10's own states, at +2, +1 and 0, without the trapped one, (+1/0) lies 0.43 eV inside the conduction band. A carrier in a wide orbital is counted from its band edge there, and moves with it from r²SCAN to HSE06. The energy of so spread an electron depends on the cell. At its one k-point, the perfect crystal's lowest empty level lies 0.18 eV above the conduction-band bottom.", "These numbers aren't settled, and are only for information. With the Fermi level at the valence-band top, the formation energy came out at 2.56 eV or less at a charge of 0. A bound isn't a run's energy, but that of the next charge with a weakly bound carrier added.", "With the Fermi level less than 1.07 eV above the valence-band top its energy is below zero, so it would form until it had pushed the Fermi level back. No growth is in equilibrium with so unstable a crystal. Its own atoms' chemical potentials are on average 0.07 eV higher than those that are used, and one element's may be many times that, which would shift the formation energies, but not the levels.", "Only the nearest neighbours are listed, so longer bonds may be left out. HSE06 often makes so wide a gap too narrow, by a few tenths of an eV or, in the widest, by over 2 eV, so levels may lie further from one edge or both than is given, and one just inside the true gap may be missed. The edges' error also passes into the formation energies of charged states, and of those with a shallow or localised carrier."]}, "run_times": {"this_property": ["Our DFT code, r²SCAN single point, 2 runs (11 atoms): 26 s (3×3×3 k-mesh) and 26 s (100 k-points) on 4 vCPUs.", "Our DFT code, r²SCAN single point with band energies (11 atoms, 3×3×3 k-mesh, bands at 77 k-points): 9 s on 16 vCPUs (AMD EPYC).", "Our DFT code, r²SCAN single point with band energies, 2 runs (11 atoms): 16 s (3×3×3 k-mesh, bands at 10 k-points) and 47 s (48 k-points, bands at 4 k-points) on 4 vCPUs.", "Our DFT code, HSE06 single point with band energies (11 atoms, 3×3×3 k-mesh, bands at 3 k-points): 99 s on 32 vCPUs (AMD EPYC).", "Our DFT code, r²SCAN DFPT Γ-point phonons, permittivity and Born charges with their ground state (11 atoms, 45 k-points, 144-point k-mesh for the field's response in a reduced basis): 19 min on 16 vCPUs (Intel Xeon).", "pydefect, finite-size charge corrections, 13 runs: 2 to 5 s each on 4 vCPUs (AMD EPYC), summing to 40 s.", "Its runs, timed or not, include those on the perfect crystal, and any on an element, but not those behind its hull of competing phases."]}}